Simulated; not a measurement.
{"formula": "C17H15BrO", "space_group": "P2_1", "property": "relaxed structure and formation energy", "method": {"name": "r²SCAN+rVV10", "program": "dft", "known_error": "On molecular and organic crystals with hydrogen in our tests, none with a Hubbard U, it put 14 formation energies 0.1 eV per atom below their measured enthalpies, and made volumes 5% too small, on average. Its competing phases and elements may have used any of our builds. Put on one zero, their energies agreed within 0.13 meV per atom in nine of ten, but about one magnetic run in fifty ended in another state."}, "notes": ["The hull is built from a list of measured and predicted phases of these elements, in the same method. Most of those were relaxed by a learned potential and then loosely by DFT, which in a few left the potential's cell as it was.", "The formation energy leaves out zero-point energy, which matters with so much hydrogen.", "The cohesive energy is relative to free atoms, and not to free molecules.", "An organic compound can lie far above the hull and still keep, since its bonds change only over high barriers.", "The groups are judged by their atoms' distances, and leave out bonds to metals.", "A label such as C1 counts that element's sites, in the structure's order.", "The formation energy is relative to graphite, H₂ molecules, O₂ molecules and solid Br₂.", "Our list of phases has no other structure of this formula, so none was compared.", "In a crystal of molecules, the gap in r²SCAN+rVV10 was typically 35 to 45% narrower than by G₀W₀ in our tests."], "structure": {"cell": {"a": 9.942, "b": 4.87, "c": 14.456, "beta": 102.69}, "sites": [["C", "2a", -0.0058, -0.0181, 0.2974], ["C", "2a", 0.0483, 0.8875, 0.1368], ["C", "2a", 0.0785, 0.0218, 0.2241], ["C", "2a", 0.0933, 0.739, 0.6941], ["C", "2a", 0.1252, 0.9351, 0.0686], ["C", "2a", 0.1553, 0.741, 0.6061], ["C", "2a", 0.1889, 0.2057, 0.242], ["C", "2a", 0.2083, 0.7648, 0.7805], ["C", "2a", 0.2326, 0.1228, 0.0885], ["C", "2a", 0.2661, 0.2585, 0.1749], ["C", "2a", 0.2686, 0.5337, 0.6126], ["C", "2a", 0.2908, 0.3898, 0.5345], ["C", "2a", 0.3315, 0.6495, 0.7828], ["C", "2a", 0.359, 0.5, 0.7016], ["C", "2a", 0.4012, 0.208, 0.5436], ["C", "2a", 0.4705, 0.3204, 0.7095], ["C", "2a", 0.491, 0.1739, 0.6312], ["H", "2a", 0.037, 0.2434, 0.8788], ["H", "2a", 0.0089, 0.8821, 0.5039], ["H", "2a", 0.0244, 0.9163, 0.6882], ["H", "2a", 0.0629, 0.9415, 0.3663], ["H", "2a", 0.075, 0.3067, 0.7208], ["H", "2a", 0.1011, 0.8268, 0.0014], ["H", "2a", 0.1881, 0.8626, 0.8434], ["H", "2a", 0.2025, 0.945, 0.6043], ["H", "2a", 0.2148, 0.3111, 0.3097], ["H", "2a", 0.2207, 0.4204, 0.4665], ["H", "2a", 0.3517, 0.401, 0.1896], ["H", "2a", 0.4117, 0.6556, 0.8473], ["H", "2a", 0.4175, 0.0939, 0.4825], ["H", "2a", 0.4232, 0.5323, 0.3619], ["H", "2a", 0.4595, 0.7968, 0.2219], ["O", "2a", 0.0545, 0.7037, 0.5207], ["Br", "2a", 0.3378, 0.2013, -0.0035]], "relaxed_in": "r²SCAN+rVV10", "before_relaxation": {"source": "a measured one from the Crystallography Open Database", "space_group": "P2_1", "cell": {"a": 10.057, "b": 5.014, "c": 14.802, "beta": 102.74}, "sites": [["C", "2a", 0.0041, 0, 0.3033], ["C", "2a", 0.0532, 0.8982, 0.1501], ["C", "2a", 0.0845, 0.0331, 0.2288], ["C", "2a", 0.0934, 0.7361, 0.693], ["C", "2a", 0.1307, 0.9392, 0.079], ["C", "2a", 0.1536, 0.7349, 0.6075], ["C", "2a", 0.1899, 0.2132, 0.2405], ["C", "2a", 0.2004, 0.7472, 0.7768], ["C", "2a", 0.2324, 0.1152, 0.0946], ["C", "2a", 0.2643, 0.2492, 0.172], ["C", "2a", 0.2652, 0.5284, 0.6154], ["C", "2a", 0.2888, 0.3916, 0.5384], ["C", "2a", 0.3201, 0.6232, 0.7816], ["C", "2a", 0.3475, 0.4853, 0.7008], ["C", "2a", 0.3975, 0.2132, 0.548], ["C", "2a", 0.458, 0.3062, 0.7084], ["C", "2a", 0.4798, 0.1682, 0.6322], ["H", "2a", 0.0186, 0.2774, 0.8599], ["H", "2a", 0.027, 0.8362, 0.496], ["H", "2a", 0.039, 0.8922, 0.678], ["H", "2a", 0.049, 0.9242, 0.361], ["H", "2a", 0.052, 0.3442, 0.708], ["H", "2a", 0.1095, 0.8447, 0.0237], ["H", "2a", 0.186, 0.8352, 0.83], ["H", "2a", 0.198, 0.8972, 0.601], ["H", "2a", 0.22, 0.2882, 0.295], ["H", "2a", 0.2319, 0.4193, 0.4805], ["H", "2a", 0.335, 0.3922, 0.201], ["H", "2a", 0.387, 0.6322, 0.839], ["H", "2a", 0.4135, 0.1247, 0.4962], ["H", "2a", 0.4495, 0.5457, 0.3613], ["H", "2a", 0.4831, 0.7806, 0.2344], ["O", "2a", 0.0554, 0.6997, 0.5243], ["Br", "2a", 0.3338, 0.1724, 0.0015]]}}, "values": {"formation_energy_eV_per_atom": -0.058, "energy_above_hull_meV_per_atom": 177, "cohesive_energy_eV_per_atom": 5.07, "band_gap_eV": 3.2, "gap_is_direct": false, "least_direct_gap_eV": 3.35, "density_g_per_cm3": 1.53, "volume_Å3_per_atom": 10.04, "magnetic_order": "none", "covalent_groups_of_non_metals_per_formula_unit": {"C17H15BrO": 1}, "dimensions_of_bonding": 0, "is_polar": true, "nearest_neighbours_Å": {"H–O": 0.99, "C–H": 1.08, "C–C": 1.34, "C–Br": 1.9}, "neighbours": {"C1": "2 H at 1.09 Å (108° apart) and 2 C at 1.50 and 1.54 Å (C–C–C 111°)", "C2, C5, C7, C10, C12, C13, C15, C16 and C17": "1 H at 1.08 to 1.09 Å and 2 C at 1.34 to 1.46 Å (C–C–C 119 to 122°)", "C3, C11 and C14": "3 C at 1.39 to 1.50 Å", "C4": "1 H at 1.09 Å and 3 C (1 at 1.50, 1 at 1.53 and 1 at 1.54 Å)", "C6": "1 H at 1.10 Å, 1 O at 1.42 Å and 2 C at 1.50 and 1.53 Å", "C8": "1 H at 1.08 Å and 2 C at 1.34 and 1.50 Å (C–C–C 121°)", "C9": "2 C at 1.39 Å (121° apart) and 1 Br at 1.90 Å", "H1, H3, H4, H5, H6, H7, H8, H9, H10, H11, H12, H13, H14 and H15": "1 C at 1.08 to 1.10 Å", "H2": "1 O at 0.99 Å, facing 1 O at 1.70 Å (O–H···O 174°)", "O": "1 H at 0.99 Å and 1 C at 1.42 Å", "Br": "1 C at 1.90 Å"}, "lowest_mixture_of_other_formulas": [{"formula": "CH4", "space_group": "I-43m", "share_of_atoms": 0.441, "formation_energy_eV_per_atom": -0.258, "structure_is_from": "the Materials Project"}, {"formula": "C", "share_of_atoms": 0.412}, {"formula": "(H3O)Br", "space_group": "R3m", "share_of_atoms": 0.147, "formation_energy_eV_per_atom": -0.827, "structure_is_from": "the Materials Project"}], "energy_above_that_mixture_meV_per_atom": 177}, "measured": ["Measured at an unlisted temperature: a = 10.057 Å, b = 5.014 Å, c = 14.802 Å and β = 102.74° (Li et al., Organic letters, 2004; COD 1507037). The relaxed volume is 6.2% smaller. In the measured cell, the relaxed fractional coordinates put every atom but H within 0.21 Å of its measured place, and every H within 0.36 Å. A measured place of H is often rough, above all where it was found with X-rays, which hardly see H and put it too near the atom that it is bonded to. One C atom's 2 nearest C in the measured crystal lie at a mean of 1.32 Å, and in the relaxed one the same atoms lie at a mean of 1.39 Å. Either the calculation or the measurement may be at fault, since published coordinates are often much less sure than the cell."], "notes_on_the_results": {"notes": ["DFT reaches this structure both by itself and after a learned potential has taken the relaxation's first steps. No distortion of lower symmetry was looked for, except any that an order of spins or orbitals brings, so the crystal may be unstable against one.", "Its volume ends 6% smaller than in the measured structure from which it began. The calculation leaves out thermal and zero-point expansion.", "The strongest bonds, judged by their lengths, form separate C₁₇H₁₅OBr groups, and the shortest contact between those is H–O at 1.70 Å. Between atoms other than H it is O–O at 2.68 Å.", "No moments survive from a start with parallel spins.", "The band gap is indirect, from the zone-boundary point k = (0, 0.5, 0.5) to the zone-boundary point k = (0.5, 0, −0.5). The least direct gap lies at the zone-boundary point k = (0.5, 0, 0). Here k is in the reciprocal axes of the conventional cell."]}, "run_times": {"relaxation_and_ground_state": ["The learned potential PET-MAD, first guess at the structure, which DFT may not use (68 atoms): 68 s on 4 vCPUs (AMD EPYC).", "r²SCAN+rVV10 single point, 2 runs (68 atoms, 16 k-points, spin-polarised): 36 to 39 s each on 16 vCPUs (Intel Xeon).", "r²SCAN+rVV10 relaxation, 4 runs (68 atoms): from 47 s (60 k-points, 2 steps) to 76 s (16 k-points, 12 steps) on 16 vCPUs (Intel Xeon), summing to 4.2 min.", "r²SCAN+rVV10 single point with band energies, 2 runs (68 atoms, 18 k-points): 50 s (bands at 49 k-points) and 62 s (bands at 63 k-points) on 16 vCPUs (Intel Xeon).", "Together these used 2.0 vCPU-hours."]}}